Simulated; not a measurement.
{"formula": "Tl2CoBr4", "space_group": "P2_1/m", "property": "band gap and magnetic moments under pressure", "method": {"name": "r²SCAN+U+rVV10 (U = 2.3 eV on Co), from cells of slightly less and more volume with the shape and atoms relaxed, at 0 K", "program": "dft", "known_error": "In our tests of r²SCAN on nine mostly stiff crystals without moments, the gap's dE/d ln V was on average 1.0 eV from the measured one and its dE/dP 7 meV per GPa, though a soft crystal's error per GPa can be many times that, and those tests say nothing of a magnet's slopes."}, "notes": ["The slopes leave out spin–orbit coupling, which can change them.", "The remaining notes are on the crystal's structure and ground state.", "In our tests on five chlorides and bromides, the gap in r²SCAN with a U was up to 1.5 eV too narrow.", "r²SCAN+U+rVV10 can choose the wrong magnetic order, or give one to a crystal that really has none."], "structure": {"cell": {"a": 6.924, "b": 7.269, "c": 9.39, "beta": 109.81}, "sites": [["Tl", "2e", 0.1972, 0.25, 0.0361], ["Tl", "2e", 0.2923, 0.25, 0.585], ["Co", "2e", 0.7993, 0.25, 0.2159], ["Br", "2e", 0.5697, 0.25, 0.3579], ["Br", "2e", 0.6254, 0.25, 0.9449], ["Br", "4f", -0.0288, 0.4921, 0.7147]], "relaxed_in": "r²SCAN+U+rVV10 (U = 2.3 eV on Co)", "starting_structure": "a calculated one, made by putting other elements into a structure from the Materials Project or the Crystallography Open Database and relaxing it with the learned potential PET-OMat"}, "values": {"gap_slope_with_pressure_meV_per_GPa": -163, "gap_slope_with_log_volume_eV": 2.76, "least_direct_gap_slope_with_log_volume_eV": 2.44, "log_moment_slope_with_log_volume": 0.03, "hydrostatic_bulk_modulus_GPa": 17.0}, "ground_state": {"method": "r²SCAN+U+rVV10", "program": "dft", "energy_above_hull_meV_per_atom": 6, "band_gap_eV": 2.82, "band_gap_with_spin_orbit_eV": 2.76, "magnetic_order": "antiferromagnetic"}, "notes_on_the_results": {"notes": ["With 2% less and more volume (steps of 0.02 in ln V), and the shape and atoms relaxed, in the same magnetic order, the pressure changes by +0.36 and −0.32 GPa, which is a bulk modulus of 17.0 GPa. Each 1% of volume changes a by 0.53%, b by 0.36% and c by 0.07%, and the angles too.", "The r²SCAN+U+rVV10 gap changes by −57 meV when squeezed and by +54 meV when stretched, so dE/d ln V is 2.76 eV and dE/dP is −162.9 meV per GPa.", "The least direct gap changes by −51 meV when squeezed and by +47 meV when stretched, so its dE/d ln V is 2.44 eV and its dE/dP is −143.8 meV per GPa.", "The integral of the spin density's size, which is 0.43 μB per atom, changes by −0.06% when squeezed and by +0.05% when stretched, so d ln m/d ln V is 0.03."]}, "run_times": {"this_property": ["r²SCAN+U+rVV10 relaxation in a fixed cell, 11 runs (28 atoms, 48 k-points, spin-polarised): from 83 s (2 steps) to 4.3 min (5 steps) on 16 vCPUs (Intel Xeon), summing to 33 min.", "r²SCAN+U+rVV10 single point with band energies, 3 runs (28 atoms, 48 k-points, bands at 72 k-points, spin-polarised): 1.9 to 2.7 min each on 16 vCPUs (Intel Xeon), summing to 6.5 min.", "Together these used 11 vCPU-hours."]}}